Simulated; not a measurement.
{"formula": "NaIrIn3", "space_group": "Cmmm", "property": "Bader charges", "method": {"name": "r²SCAN, with Bader's analysis of the density", "program": "our DFT code", "known_error": "In our tests on over 100 crystals, our DFT code's and VASP's mean charges of an element differed by 0.01 e in the median, and by about 0.3 e at most, in perchlorates, where our DFT code's match a calculation with all the electrons."}, "notes": ["Sites are numbered by element in the order of the structure's list, and are given only where an element's atoms differ by 0.05 e or more.", "A Bader charge is not an oxidation state: in a salt it's usually smaller, and in an alloy it also counts how the atoms share the space.", "Our own script averages the atoms' charges, and gives any maximum of the density on a bond between two like atoms of a non-metal or metalloid to those atoms.", "Electrons between the atoms, as in an electride, count as an atom's unless the density has a maximum there.", "The values leave out spin–orbit coupling."], "values": {"mean_charges_e": {"Na": 0.81, "Ir": -1.29, "In": 0.16}, "charges_of_unlike_sites_e": {"In1": 0.36, "In2": 0.44, "In3": 0.04}, "mean_basin_volumes_Å3": {"Na": 9.6, "Ir": 25.9, "In": 25.6}}, "structure": {"cell": {"a": 8.618, "b": 12.668, "c": 4.114}, "sites": [["Na", "4i", 0, 0.2926, 0], ["Ir", "4g", 0.3024, 0, 0], ["In", "2a", 0, 0, 0], ["In", "2c", 0.5, 0, 0.5], ["In", "8q", 0.1973, 0.1366, 0.5]], "relaxed_in": "r²SCAN", "starting_structure": "a calculated one from the Alexandria database"}, "ground_state": {"method": "r²SCAN", "program": "our DFT code", "energy_above_hull_meV_per_atom": 22, "magnetic_order": "none"}, "run_times": {"this_property": ["Our DFT code, r²SCAN single point with Bader charges (10 atoms, 384 k-points): 55 s on 4 vCPUs (Intel Xeon)."]}}